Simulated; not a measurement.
{"formula": "Ag2CuAuF6", "space_group": "P-1", "property": "magnetic ground state among collinear orders", "method": {"name": "r²SCAN", "program": "our DFT code", "known_error": "On insulators without a U in our tests, it told rightly whether a magnet has a net moment or is an antiferromagnet in 124 of 135, missed measured ordered moments by 0.4 μB on average, and gave an order to 9 of 22 that really have none. Its competing phases and elements may have used any of our builds. Put on one zero, their energies agreed within 0.13 meV per atom in nine of ten, but about one magnetic run in fifty ended in another state."}, "notes": ["The moments are spins alone, and a site's is that within a sphere whose radius is about 0.4 of its atom's shortest bond.", "A label such as F1 counts that element's sites, in the structure's order.", "The values with spin–orbit coupling rest on a further run, with no atom moved and the spins started along c. All the others leave it out."], "caution": "Some of these results are doubtful; see the notes after them.", "values": {"magnetic_order": "antiferromagnetic", "kind_of_order_is_decided_in_this_method": true, "net_moment_μB_per_formula_unit": 0.0, "site_moments_μB": {"Cu": [0.72, -0.72], "Au": [0.5, -0.5], "F1": [0.08, -0.08], "F2": [0.06, -0.06], "F3": [0.04, -0.04]}, "with_spin_orbit": {"sizes_of_spin_moments_μB": {"Cu": 0.71, "Au": 0.48}}, "without_it_on_the_same_k_points": {"sizes_of_spin_moments_μB": {"Cu": 0.72, "Au": 0.5}}, "list_of_orders": [{"order": "the ground state's order (spins opposed in none of the Au–Cu pairs at 3.78 Å, all at 3.82 Å, none at 4.81 Å and all of the Cu–Cu pairs at 5.67 Å)", "energy_meV_per_magnetic_atom": -7.6}, {"order": "spins opposed in none of the Au–Cu pairs at 3.78 Å, all at 3.82 Å, all at 4.81 Å and none of the Cu–Cu pairs at 5.67 Å", "energy_meV_per_magnetic_atom": -6.1}, {"order": "spins opposed in all of the Au–Cu pairs at 3.78 Å, all at 3.82 Å, none at 4.81 Å and all of the Cu–Cu pairs at 5.67 Å", "energy_meV_per_magnetic_atom": -1.5}, {"order": "Au opposed to Cu (spins opposed in all of the Au–Cu pairs at 3.78 Å, all at 3.82 Å, all at 4.81 Å and none of the Cu–Cu pairs at 5.67 Å)", "energy_meV_per_magnetic_atom": 0}]}, "structure": {"cell": {"a": 5.114, "b": 5.665, "c": 5.63, "alpha": 116.84, "beta": 89.62, "gamma": 108.71}, "sites": [["Ag", "2i", 0.3011, 0.4908, 0.7092], ["Cu", "1a", 0, 0, 0], ["Au", "1f", 0.5, 0, 0.5], ["F", "2i", 0.1156, 0.8016, 0.5841], ["F", "2i", 0.2548, 0.3573, 0.0796], ["F", "2i", 0.2859, 0.9154, 0.1352]], "relaxed_in": "r²SCAN", "starting_structure": "a calculated one from the Alexandria database"}, "ground_state": {"method": "r²SCAN", "program": "our DFT code", "energy_above_hull_meV_per_atom": 68}, "repeats": [{"of": "relaxation and ground state", "report": ["VASP relaxed Ag₂CuAuF₆ again in r²SCAN, from our DFT code's structure but with its own starting spins, with VASP's own PAW files and energies of the elements. Our DFT code's values are in brackets.", "It has space group P-1, with a = 5.117 Å (5.114 Å), b = 5.658 Å (5.665 Å), c = 5.629 Å (5.630 Å), α = 116.82° (116.84°), β = 89.64° (89.62°), γ = 108.77° (108.71°), and no atom shifted by more than 0.009 Å within the cell.", "Formation energy: −1.323 eV per atom (−1.317).", "Volume: 13.58 Å³ per atom (13.60).", "Gap: 0.82 eV (0.85).", "Net moment: 0.00 μB per formula unit (0.00).", "Largest site moment: 0.72 μB (0.72).", "Magnetism: antiferromagnetic, with no net moment. Spins are parallel out to 3.79 Å, and opposed in all of the Au–Cu pairs at 3.82 Å and in none at 4.78 Å. The spins form alternating (1 −1 1) layers, 3.8 Å apart. The pairs that F bridges at over 140° are Au–F–Cu at 3.82 Å (141°), all opposed. The moments within atomic spheres, whose radii are about 0.4 of each atom's shortest bond and so grow with it, are Cu ±0.72, Au ±0.50, F1 ±0.08, F2 ±0.06, F3 ±0.04 μB.", "This is the lowest state found from 21 collinear starts. On one structure close to the final one, rougher runs with fewer k-points give the states these energies in meV per Cu or Au atom, by the share of Au–Cu pairs that are opposed: this order (none at 3.78 Å, all at 3.82 Å and none at 4.80 Å), −53; none at 3.78 Å, all at 3.82 Å and all at 4.80 Å, −51; all at 3.78 Å, all at 3.82 Å and none at 4.80 Å, −46; Au opposed to Cu (all at 3.78 Å, all at 3.82 Å and all at 4.80 Å), −45; parallel, 0. With each relaxed and with the full k-points, this state lies 29 meV per Cu or Au atom below parallel spins. In the rougher runs, another order lies only 7.7 meV per Cu or Au atom above this one, and has a gap in r²SCAN that is about 0.3 eV narrower. The list leaves out further states, from +0.3 up."], "run_times": {"this_calculation": ["VASP, r²SCAN single point, 2 runs (10 atoms, light settings): 3.9 min (36 k-points, spin-polarised) and 4.6 min (100 k-points) on 4 vCPUs (AMD EPYC).", "VASP, r²SCAN single point, 34 runs (spin-polarised): from 2.8 min (10 atoms, 150 k-points, light settings) to 32 min (40 atoms, 36 k-points, light settings) on 16 vCPUs, summing to 5.1 h.", "VASP, r²SCAN single point (40 atoms, 48 k-points, spin-polarised): 46 min on 32 vCPUs (AMD EPYC).", "The learned potential PET-OMat, finite-difference Hessian to precondition DFT's relaxation, 6 runs: from 8 s (10 atoms) to 13 s (40 atoms) on 4 vCPUs, summing to 63 s.", "VASP, r²SCAN relaxation (10 atoms, 64 k-points, spin-polarised, 10 steps): 28 min on 16 vCPUs (AMD EPYC).", "VASP, r²SCAN relaxation, 5 runs (spin-polarised): from 36 min (20 atoms, 72 k-points, 4 steps) to 2.7 h (40 atoms, 48 k-points, 4 steps) on 32 vCPUs (AMD EPYC), summing to 6.1 h.", "VASP, r²SCAN single point with band energies (20 atoms, 72 k-points, bands at 356 k-points, spin-polarised): 1.7 h on 32 vCPUs (AMD EPYC).", "Together these used 364 vCPU-hours."]}}], "notes_on_the_results": {"notes": ["By their coarse meshes of k-points, the list's energies can be several meV off.", "Spins are parallel out to 3.79 Å, and opposed in all of the Au–Cu pairs at 3.82 Å and in none at 4.79 Å. The spins form alternating (1 −1 1) layers, 3.8 Å apart. The pairs that F bridges at over 140° are Au–F–Cu at 3.82 Å (141°), all opposed.", "This is the lowest state found from 13 collinear starts. The list's distances and energies, per Cu or Au atom, are from rougher runs with fewer k-points, on the structure relaxed from parallel spins. With the two compared states relaxed and with the full k-points, this state lies 8.2 meV per Cu or Au atom below the state that parallel spins led to. Some spins of a parallel start turned over by themselves, so there is no relaxed parallel state to compare with. The list leaves out further states, from +21 up.", "Without a U, the gap in r²SCAN of a compound with moments on an open d shell can be several times too narrow."]}}